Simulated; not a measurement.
{"property": "capture of carriers at a defect's level", "host": "hexagonal La₂O₃", "formula": "La2O3", "space_group": "P-3m1", "defect": "a vacancy of O", "symbol": "v_O", "level": "(+1/0)", "lies_on": "site 1 of O's 2 kinds (6 La at a mean 2.73 Å in the crystal)", "series": ["Capture at the levels of v_O in hexagonal La₂O₃", "Capture at the (+1/0) level of v_O in hexagonal La₂O₃, alone and with a neighbouring defect", "Capture at the (+1/0) level of defects on a site of O in hexagonal La₂O₃", "Capture at the (+1/0) level of a vacancy on an anion's site, in several hosts"], "method": "Every value is calculated by DFT, and not measured, in our plane-wave PAW DFT code. Each is under its method's name: the screened hybrid HSE06; DD-r²SCAN, which is r²SCAN with a share of 1/ε∞ = 0.225 of unscreened exact exchange; the middle-range hybrid HISS; or plain r²SCAN, whose gap is too narrow. The cell has 120 sites, on r²SCAN's lattice, with one mean-value k-point and smooth cutoffs centred on 510 eV (HSE06 and HISS) and 540 eV (DD-r²SCAN and r²SCAN). Each charge's start came from a search of many sites, shapes and spins in r²SCAN and HSE06, on an earlier build. HSE06 relaxed those starts. To find two states that a downhill path joins, one charge's structure is then given the other charge and relaxed. Each method relaxed both states at those spins, and followed each along the line through the minima, with closed shells kept unpolarised. Lower electronic states were searched for at both minima's structures, and not at the other points. The points take a looser SCF tolerance than the default, which moved a test's energy by under 0.2 meV. Where the carrier leaves its orbital on the defect, the difference of the two curves is extended as a straight line. Levels have Kumagai and Oba's correction (Phys. Rev. B 89, 195205), and count from that method's own band edges. The ions beyond the cell are added, as a second vibration that a point charge displaces, to the relaxation energies, Huang–Rhys factors, light, barriers and cross-sections. Cross-sections follow Alkauskas, Yan and Van de Walle (Phys. Rev. B 90, 075202), on each method's anharmonic curves. All take HSE06's electron–phonon coupling with the bands within 26 meV of the edge, uncorrected for the cell's charge, and a point charge's Sommerfeld factor at HSE06's harmonic mean mass. That analysis is by our own code. There is no spin–orbit coupling, dispersion term, vibrational entropy or narrowing of the gap by vibrations.", "lab_check": {"result": "This kind missed most of the marks that were set before it was compared with measurements. Only its levels passed. The figures are HSE06's, mostly for Si, Ge and GaN, and no gate oxide or silicon nitride was checked.", "levels": "Passed in HSE06 and DD-r²SCAN, and missed in the other two. 55 of 57 were found, and missed by 0.13 eV on average (10% of the gap), and by up to 0.67. DD-r²SCAN's missed by 0.13, HISS's by 0.18 and r²SCAN's by 0.28. Differences within a host missed by 0.14 eV, which is 90% of their mean size, though those over 0.2 eV had the right sign in 93% of pairs. The only three in oxides (Ga₂O₃ and ZnO) were all about 0.4 eV too shallow (34 to 71% of their depth). HSE06's gaps of GaN and AlN are 8% too narrow, and the other hybrids' 5 to 16% too wide. Oxides' gaps may be further off.", "relaxation_energies": "Missed. 20 were too large by 0.17 eV on average (53% of the measured mean), as an offset and not a factor, and the other hybrids' were larger still. In GaN about 0.07 eV of that comes from how the measured ones are defined. Changes within a host were good to 28%, and those over 0.1 eV had the right sign in 96% of pairs. Ten phonon energies were 37% too low, largely as they leave out the ions beyond the cell.", "light": "Missed. All 16 energies were too low, by 0.45 eV on average (17%; DD-r²SCAN's missed by 12% and HISS's by 11%) and by up to 1.3 in ZnO, though changes over 0.2 eV within a host all had the right sign. Ten widths in GaN were within 11% on average, but their order was unreliable.", "cross_sections": "Missed badly. 30 of 44 got a value. The 16 that release under three times their relaxation energy were off by a median factor of 10, and by up to 10⁵. The other 14 were off by a median factor of about 6,000, and by up to 10¹⁰ or more, nearly all too low, as were all 7 at attractive centres.", "barriers": "Missed. The cross-sections' own had a value for only 11, which missed by 0.02 eV on average, or as much as their size. Of the 16 classical barriers on the curves, 8 were under 0.1 eV, and the rest were 0.12 to 2.3 eV. So a high barrier or a small cross-section here doesn't show that the real capture is slow."}, "known_error": "A random sample, of 69 levels of 25 defects, was repeated in HSE06 in a cell about twice as large, at one k-point. In gaps over 2 eV the levels moved by 0.3% of the gap on average, the relaxation energies by 1.5% of their mean and the barriers by 5% of theirs. In narrower gaps those were 1.3%, 7% and 27%, the last mostly in a few cases. Cross-sections typically moved under twofold, but at worst by over 10⁵ (in Ge). By the later, fuller set of those repeats, about one in nine distances between the minima, and one in seven Huang–Rhys factors, moved by 10% or more. Searching 26 crossings in all coordinates changed their barriers by about 20% of their mean, and lowered 5 by over 0.1 eV. In a small cell, VASP's HSE06 repeated 172 sums of the two relaxation energies to 0.3% of their mean in the wider gaps, and to 0.5% in the narrower. In one more it ended in another electronic state, and was 55% higher. A barrier that rests on an extended curve is rough. Searching 61 defects again, with three times the random moves, found a lower state at 7 of their 183 stable charges (4%).", "definitions": "Q is the mass-weighted distance along the straight line from the higher charge's minimum (x = 0) to the lower's (x = 1). A charge's relaxation energy is its energy at the other's structure above its own minimum. Its phonon energy is from the cell's curvature along Q about that minimum, and its Huang–Rhys factor counts the phonons in its relaxation. A barrier on the curves is the least classical energy at which the two states meet, with the carrier at its band's edge. Tunnelling or a crossing off the line can make a real activation energy far lower, and a repulsive centre's field adds to it. Marcus's is (released − λ)²/4λ, for the mean relaxation energy λ, where the two are within twofold. A capture is inverted if it releases more than the final charge's relaxation energy. Light's energies are vertical ones, between the level and that band's edge. They're given where they lie in the gap and both charges keep the carrier on the defect, and don't show that it glows. A width is at half height, for a Gaussian. It takes one vibration along the line for all those in the cell, and so is narrower than they would give wherever soft and stiff ones both take part. A cross-section is for direct capture by many phonons alone, into one final structure, and is the coefficient over √(3kT/m), with the density-of-states mass. It leaves out capture through excited or hydrogen-like states, other vibrations, Auger capture and light, so a real one can be far larger. The carrier is taken to be in its band, though many oxides trap holes by themselves. A host's atom between the sites, with an empty site beside it, has sometimes just swung aside by about 1 Å, with its bonds whole. A small v is a vacancy.", "notes_with_values_in_HSE06_unless_they_name_another_method": ["In this host HSE06 traps a hole with no defect, about 0.29 eV from its band's edge. So a defect binds one only by as much as its level is deeper than that."], "band_gap_eV": {"HSE06": 5.24, "DD-r²SCAN": 6.03, "HISS": 5.89, "r²SCAN": 4.23}, "level_above_valence_band_eV": {"HSE06": 4.13, "DD-r²SCAN": 4.65, "HISS": 4.69, "r²SCAN": 3.49}, "distance_between_the_minima_u½Å": {"HSE06": 2.12, "DD-r²SCAN": 2.06, "HISS": 2.09, "r²SCAN": 1.92}, "longest_move_of_an_atom_Å": {"HSE06": 0.08, "DD-r²SCAN": 0.08, "HISS": 0.08, "r²SCAN": 0.07}, "part_of_each_relaxation_energy_from_ions_beyond_the_cell_eV": 0.31, "states": [{"charge": 1, "net_spin_μB": 1, "structure_in_HSE06": "A 6-fold site of O is empty.", "relaxation_energy_eV": {"HSE06": 0.65, "DD-r²SCAN": 0.66, "HISS": 0.68, "r²SCAN": 0.59}, "phonon_energy_meV": {"HSE06": 25, "DD-r²SCAN": 26, "HISS": 27, "r²SCAN": 25}, "Huang_Rhys_factor": {"HSE06": 18.0, "DD-r²SCAN": 18.0, "HISS": 19.0, "r²SCAN": 16.0}}, {"charge": 0, "net_spin_μB": 0, "structure_in_HSE06": "A 6-fold site of O is empty.", "relaxation_energy_eV": {"HSE06": 0.64, "DD-r²SCAN": 0.66, "HISS": 0.68, "r²SCAN": 0.58}, "phonon_energy_meV": {"HSE06": 25, "DD-r²SCAN": 26, "HISS": 27, "r²SCAN": 25}, "Huang_Rhys_factor": {"HSE06": 18.0, "DD-r²SCAN": 18.0, "HISS": 19.0, "r²SCAN": 16.0}}], "electron_capture": {"reaction": "v_O(+1) + e⁻ → v_O(0)", "centre": "attractive", "energy_released_eV": {"HSE06": 1.11, "DD-r²SCAN": 1.38, "HISS": 1.2, "r²SCAN": 0.74}, "barrier_on_the_curves_eV": {"HSE06": 0.09, "r²SCAN": 0.01}, "Marcus's_barrier_eV": {"HSE06": 0.08, "DD-r²SCAN": 0.2, "HISS": 0.1, "r²SCAN": 0.01}, "emitted_light_eV": {"HSE06": 0.47, "DD-r²SCAN": 0.72, "HISS": 0.52, "r²SCAN": 0.16}, "its_width_at_0_K_eV": {"DD-r²SCAN": 0.4, "HISS": 0.4}, "absorbed_light_that_frees_the_carrier_eV": {"HSE06": 1.76, "DD-r²SCAN": 2.04, "HISS": 1.88, "r²SCAN": 1.33}, "doubts_on_the_cross_section": "An attractive centre often captures much faster through its hydrogen-like states.", "direct_multiphonon_cross_section_at_300_K_cm²": {"HSE06": 1.9e-15, "DD-r²SCAN": 1.2e-16, "HISS": 1.2e-15, "r²SCAN": 1.1e-14}, "its_range_among_the_hybrids_in_decades": 1.2, "in_HSE06": {"coupling_eV_per_u½Å": 0.013, "coupling_taken_at": "v_O(0)", "Sommerfeld_factor_at_300_K": 6.4, "coefficient_at_300_K_cm³_per_s": 2.2e-08, "cross_section_cm²": {"150 K": 2.1e-15, "450 K": 2.1e-15}, "its_activation_energy_near_300_K_eV": 0.0}}, "hole_capture": {"reaction": "v_O(0) + h⁺ → v_O(+1)", "centre": "neutral", "energy_released_eV": {"HSE06": 4.13, "DD-r²SCAN": 4.65, "HISS": 4.69, "r²SCAN": 3.49}, "barrier_on_the_curves_eV": {"HSE06": "over 2.5", "DD-r²SCAN": "over 2.5", "HISS": "over 2.5", "r²SCAN": "over 2.5"}, "Marcus's_barrier_eV": {"HSE06": "over 2.5", "DD-r²SCAN": "over 2.5", "HISS": "over 2.5", "r²SCAN": "over 2.5"}, "emitted_light_eV": {"HSE06": 3.48, "DD-r²SCAN": 3.99, "HISS": 4.01, "r²SCAN": 2.9}, "its_width_at_0_K_eV": {"HSE06": 0.39, "DD-r²SCAN": 0.4, "HISS": 0.4, "r²SCAN": 0.39}, "absorbed_light_that_frees_the_carrier_eV": {"HSE06": 4.77, "DD-r²SCAN": 5.31, "HISS": 5.37, "r²SCAN": 4.07}, "doubts_on_the_cross_section": "In HSE06 the capture releases over three times its relaxation energy, where one vibration gives far too little, and other routes usually take over. The coupling along the line is very weak, as it is where symmetry forbids it, so other vibrations, or a band just past the edge, may carry the capture.", "direct_multiphonon_cross_section_at_300_K_cm²": {"HSE06": "under 1e-24", "DD-r²SCAN": "under 1e-24", "HISS": "under 1e-24", "r²SCAN": "under 1e-24"}, "in_HSE06": {"coupling_eV_per_u½Å": 0.0001, "coupling_taken_at": "v_O(+1)", "Sommerfeld_factor_at_300_K": 1.0}}, "agreement_between_methods": {"the_level_lies": {"in the gap's upper half": "HSE06, DD-r²SCAN, HISS and r²SCAN"}, "the_lower_barrier_on_the_curves_is": {"the electron's": "HSE06, DD-r²SCAN, HISS and r²SCAN"}, "the_electron's_capture_is": {"inverted": "HSE06, DD-r²SCAN, HISS and r²SCAN"}, "the_hole's_capture_is": {"inverted": "HSE06, DD-r²SCAN, HISS and r²SCAN"}, "range_of_λ_among_the_hybrids_as_percent_of_its_mean": 5}, "atoms_in_HSE06": {"orbital_that_takes_the_carrier": "By Löwdin's projections at x = 0.5 and one k-point, which can make like atoms differ, it has 14% on La1 (mostly d), 14% on La4 (mostly d), 14% on La2 (mostly d), 14% on La3 (mostly d), 14% on La5 (mostly d) and 14% on La6 (mostly d), and 3% on the half of the atoms that is furthest from the defect.", "bonds_and_near_distances_that_change_most_Å_from_+1_to_0": ["La1–La3 4.107 → 4.019", "La2–La4 4.107 → 4.019", "La5–La1 4.110 → 4.022", "La12–O6 2.480 → 2.432", "La11–O5 2.480 → 2.432", "La7–O1 2.479 → 2.433", "O2–La8 2.479 → 2.433", "La10–O4 2.478 → 2.433", "La9–O3 2.478 → 2.433"], "shortest_distances_between_a_vacancy's_neighbours_Å": ["La–La 3.92 → 3.89 (3.78 in the perfect crystal)", "La–La 3.92 → 3.89 (3.78 in the perfect crystal)", "La–La 3.92 → 3.90 (3.78 in the perfect crystal)", "La–La 3.92 → 3.90 (3.78 in the perfect crystal)", "La–La 3.92 → 3.90 (3.78 in the perfect crystal)", "La–La 3.92 → 3.90 (3.78 in the perfect crystal)"], "columns": "atom | place at x = 0, in Å from the defect's middle | move to x = 1, in Å | moments at x = 0 and 1, in μB", "nearest_atoms": ["La1 | -2.05 -1.19 1.56 | 0.04 0.03 0.00 | 0.14 0.00", "La2 | -2.05 1.19 -1.56 | 0.04 -0.03 0.00 | 0.14 0.00", "La3 | 2.05 -1.19 1.56 | -0.04 0.03 0.00 | 0.14 0.00", "La4 | 2.05 1.19 -1.56 | -0.04 -0.03 0.00 | 0.14 0.00", "La5 | 0.00 2.37 1.56 | 0.00 -0.05 0.00 | 0.14 0.00", "La6 | 0.00 -2.37 -1.56 | 0.00 0.05 0.00 | 0.14 0.00", "O1 | -1.92 1.10 2.12 | -0.04 0.03 0.06 | 0.01 0.00", "O2 | -1.92 -1.10 -2.12 | -0.04 -0.03 -0.06 | 0.01 0.00", "O3 | 1.92 1.10 2.12 | 0.04 0.03 0.06 | 0.01 0.00", "O4 | 1.92 -1.10 -2.12 | 0.04 -0.03 -0.06 | 0.01 0.00", "O5 | 0.00 -2.22 2.12 | 0.00 -0.04 0.06 | 0.01 0.00", "O6 | 0.00 2.22 -2.12 | 0.00 0.04 -0.06 | 0.01 0.00", "La7 | -1.96 1.12 4.60 | -0.01 0.02 0.02 | 0.00 0.00", "La8 | -1.96 -1.12 -4.60 | -0.01 -0.02 -0.02 | 0.00 0.00", "La9 | 1.96 1.12 4.60 | 0.01 0.02 0.02 | 0.00 0.00", "La10 | 1.96 -1.12 -4.60 | 0.01 -0.02 -0.02 | 0.00 0.00", "La11 | 0.00 -2.26 4.60 | 0.00 -0.01 0.02 | 0.00 0.00", "La12 | 0.00 2.26 -4.60 | 0.00 0.01 -0.02 | 0.00 0.00"]}, "curves_in_HSE06": {"columns": "x | Q in u½Å | the cell's energy in eV above its own minimum, of v_O(+1) | of v_O(0). Brackets mark a point that the curve leaves out, as one charge's electrons are changing their state there or before it, and a dash one that wasn't obtained.", "points": ["-2.76 | -5.86 | 2.580 | (3.695)", "-2.02 | -4.28 | 1.397 | (2.653)", "-1.32 | -2.81 | 0.600 | (1.696)", "-0.64 | -1.36 | 0.141 | 0.885", "0.00 | 0.00 | 0.000 | 0.336", "0.25 | 0.53 | 0.021 | 0.190", "0.50 | 1.06 | 0.085 | 0.085", "0.75 | 1.59 | 0.191 | 0.021", "1.00 | 2.12 | 0.339 | 0.000", "1.64 | 3.48 | 0.911 | 0.141", "2.32 | 4.91 | 1.813 | 0.600", "3.01 | 6.38 | 3.049 | 1.400", "3.74 | 7.93 | 4.683 | 2.599"]}, "host_crystal": {"primitive_cell_Å": ["3.9352 0.0000 0.0000", "-1.9676 3.4080 0.0000", "0.0000 0.0000 6.1270"], "supercell_matrix": [[2, 4, 0], [2, -2, 0], [-1, -2, -2]], "nearest_image_Å": 13.6, "means_over_directions_in_r²SCAN": {"optical_permittivity": 4.45, "static_permittivity": 26.2, "mean_longitudinal_optical_phonon_meV": 64}, "masses_of_one_band_and_valley_in_HSE06": {"electron": {"density_of_states": 1.0, "harmonic_mean": 1.0}, "hole": {"density_of_states": 2.3, "harmonic_mean": 1.9}}}, "run_times": ["HSE06 relaxation and search for lower electronic states in our DFT code, 3 runs (119 atoms): 20 to 24 s each on one H200.", "HSE06 in our DFT code: both charges' relaxations, the points of both curves, and the searches for lower electronic states (119 atoms): 155 s on one H200.", "HSE06 relaxation of the perfect supercell, and band edges in the primitive cell, in our DFT code (120 atoms): 19 s on one H200.", "HSE06 electron–phonon couplings with the band edges in our DFT code (119 atoms): 155 s on one H200.", "DD-r²SCAN in our DFT code: both charges' relaxations, the points of both curves, and the searches for lower electronic states (119 atoms): 207 s on one H200.", "DD-r²SCAN relaxation of the perfect supercell, and band edges in the primitive cell, in our DFT code (120 atoms): 19 s on one H200.", "HISS in our DFT code: both charges' relaxations, the points of both curves, and the searches for lower electronic states (119 atoms): 183 s on one H200.", "HISS relaxation of the perfect supercell, and band edges in the primitive cell, in our DFT code (120 atoms): 31 s on one H200.", "r²SCAN in our DFT code: both charges' relaxations, the points of both curves, and the searches for lower electronic states (119 atoms): 852 s on 32 vCPUs (AMD EPYC).", "r²SCAN relaxation of the perfect supercell, and band edges in the primitive cell, in our DFT code (120 atoms): 18 s on 32 vCPUs (AMD EPYC)."]}